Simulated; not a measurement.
{"formula": "La2ScAlO6", "space_group": "P2_1/c", "property": "point defect", "of": {"defect": "Mg on Al's site"}, "method": {"name": "HSE06 supercell at one k-point, with the atoms held where r²SCAN left them after a search in PBEsol, and corrected for its size", "program": "VASP 6.6.1, with our DFT code for the band gap and the permittivities, and pydefect 0.10.1 for the correction", "known_error": "Only two deep acceptors' levels were checked, which were 0.06 and 0.13 eV deeper than measured; it binds localised holes less deeply than our study in r²SCAN, by up to 2 eV in the widest gaps."}, "notes": ["Charges from +1 to −1 were calculated, in a supercell of 80 atoms whose images lie 11.1 Å apart. There, at one mean-value k-point, away from Γ, VASP relaxed nine defect structures with PBEsol, and then, with r²SCAN, the best at each charge that the defect held. A relaxation stops, often at its first step in the second functional, once it is predicted to gain under 4 meV more in the first or 8 meV in the second, and that gain is counted. One that runs out of steps may have up to 50 meV left. The size correction (after Kumagai and Oba) uses a static permittivity of 26 to 30 by axis.", "This Mg has no valence electron left to give once the defect's charge is −1, so at +1 the further holes are on the host's atoms. Only the nearest neighbours are listed, so longer bonds may be left out.", "The remaining notes are on the crystal's structure and ground state.", "The gap in r²SCAN is typically 20 to 30% too narrow, by our tests."], "caution": "Some of these results are doubtful; see the notes after them.", "values": {"host_band_gap_eV": 5.91, "stable_charges": [1, -1], "transition_levels": [{"charges": "+1/-1", "above_valence_band_eV": 0.49, "below_conduction_band_eV": 5.42}]}, "structure": {"cell": {"a": 5.555, "b": 5.548, "c": 9.593, "beta": 125.12}, "sites": [["La", "4e", 0.257, 0.0227, 0.7509], ["Sc", "2a", 0, 0, 0], ["Al", "2d", 0.5, 0, 0.5], ["O", "4e", 0.1869, 0.0118, 0.2605], ["O", "4e", 0.2743, 0.7136, 0.0391], ["O", "4e", 0.3273, 0.2322, 0.0394]], "relaxed_in": "r²SCAN", "starting_structure": "a calculated one from the Alexandria database"}, "ground_state": {"method": "r²SCAN", "program": "our DFT code", "energy_above_hull_meV_per_atom": 17, "magnetic_order": "none"}, "notes_on_the_results": {"notes": ["VASP then ran HSE06 on three of the defect's structures and on the perfect cell, with the atoms held. Those are the states that were stable in r²SCAN or might become so, and the hybrid hasn't tested any other charge. The valence-band top is the perfect cell's highest level, moved by r²SCAN's step from its k-point to the true top, and the gap of 5.9 eV is HSE06's by our DFT code.", "As the Fermi level rises through the gap, the defect's charge goes from +1 to −1. (+1/−1) lies 0.49 eV above the valence-band top and 5.42 eV below the conduction-band bottom. It takes more than one electron at once (negative U), and there the charge 0 lies 0.22 eV higher.", "Counting from the valence-band top, the study from r²SCAN's energies, in the same gap, has (+1/0) at 0.41 eV; (0/−1) at 0.49 eV. That study's energy at a charge of 0 isn't plain r²SCAN's, whose self-interaction tends to spread a carrier. The trapped hole's energy is taken from its orbital, as calculated in the same structure without that carrier.", "At a charge of −1, it has 6 O at 2.03 Å, where Al had 6 O at 1.92 Å. At a charge of +1, it has 6 O at 1.91 to 2.05 Å, where Al had 6 O at 1.92 Å, and two O have formed a bond of 1.52 Å.", "At a charge of +1, HSE06 leaves a force of 0.8 eV/Å, net of any in the perfect cell, on an atom, so that state might gain up to some tenths of an eV by relaxing. With self-interaction taken out, the study in r²SCAN traps a hole 0.49 eV from the valence-band top, at a charge of 0. Methods can differ by half an eV or more on such a carrier, even on one structure.", "Much of the conduction-band bottom lies on La, whose 4f levels r²SCAN misplaces, so the defect's levels are less sure than usual.", "HSE06 often makes so wide a gap too narrow, by a few tenths of an eV or, in the widest, by over 2 eV, so levels may lie further from one edge or both than is given, and one just inside the true gap may be missed."]}, "run_times": {"this_property": ["Our DFT code, r²SCAN single point (20 atoms, 36 k-points): 9 s on 4 vCPUs (Intel Xeon).", "Our DFT code, HSE06 single point with band energies (20 atoms, 24 k-points, bands at 4 k-points): 1.7 min on 16 vCPUs (AMD EPYC).", "Our DFT code, r²SCAN single point with band energies (20 atoms, 72 k-points, bands at 4 k-points): 17 s on 4 vCPUs (Intel Xeon).", "Our DFT code, r²SCAN DFPT Γ-point phonons, permittivity and Born charges with their ground state (20 atoms, 36 k-points, further k-points of its own for the field's response): 44 s on 16 vCPUs (AMD EPYC).", "pydefect, finite-size charge corrections, 16 runs: 2 to 4 s each on 4 vCPUs, summing to 39 s.", "Its runs, timed or not, include those on the perfect crystal, and the semilocal search for the defect's structures."]}}